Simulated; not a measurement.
{"formula": "Ba3Pt4Zn4", "space_group": "I-43m", "property": "Bader charges", "method": {"name": "r²SCAN, with Bader's analysis of the density", "program": "our DFT code", "known_error": "In our tests on over 100 crystals, our DFT code's and VASP's mean charges of an element differed by 0.01 e in the median, and by about 0.3 e at most, in perchlorates, where our DFT code's match a calculation with all the electrons."}, "notes": ["A Bader charge is not an oxidation state: in a salt it's usually smaller, and in an alloy it also counts how the atoms share the space.", "Our own script averages the atoms' charges, and gives any maximum of the density on a bond between two like atoms of a non-metal or metalloid to those atoms.", "Electrons between the atoms, as in an electride, count as an atom's unless the density has a maximum there.", "The values leave out spin–orbit coupling."], "structure": {"cell": {"a": 7.956}, "sites": [["Ba", "6b", 0, 0.5, 0.5], ["Pt", "8c", 0.1952, 0.1952, 0.1952], ["Zn", "8c", 0.3786, 0.3786, 0.3786]], "relaxed_in": "r²SCAN", "starting_structure": "a calculated one from the Alexandria database"}, "values": {"mean_charges_e": {"Ba": 1.29, "Pt": -1.25, "Zn": 0.28}, "mean_basin_volumes_Å3": {"Ba": 25.8, "Pt": 29.6, "Zn": 14.0}}, "ground_state": {"method": "r²SCAN", "program": "our DFT code", "energy_above_hull_meV_per_atom": 36, "magnetic_order": "none"}, "run_times": {"this_property": ["Our DFT code, r²SCAN single point with Bader charges (11 atoms, 7×7×7 k-mesh): 26 s on 4 vCPUs (AMD EPYC)."]}}